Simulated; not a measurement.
{"formula": "Gd2SnI2", "space_group": "P-3m1", "property": "lattice thermal conductivity", "of": {"temperature_K": 300}, "method": {"name": "the phonons' Boltzmann equation with three-phonon, four-phonon and isotope scattering but none by spins, and wave-like tunnelling between branches, on forces from r²SCAN+rVV10", "program": "The DFT code, phono3py 4.13 and FourPhonon 1.3, with our own scripts for the force constants", "known_error": "In our test of r²SCAN+rVV10 near 300 K on 14 crystals of layers or chains, and none of molecules, it was typically a factor of 1.4 from the measured value, and mostly too high. None of those was a metal or a magnet, or held hydrogen."}, "notes": ["The crystal is taken as perfectly ordered, and any mixing of its elements on one kind of site, as in a solid solution, would usually lower the conductivity, and greatly if their masses differ widely.", "The conductivity is a mean over directions, for the perfect lattice as it is at 0 K, whether or not that survives to this temperature.", "The force constants were fitted to the forces in 114 randomly displaced supercells, without the long-range forces of Born charges, for which the crystal's gap in r²SCAN+rVV10 is too narrow.", "Across weak bonds the value is the least sure: in three layered crystals, other random supercells moved it by 11 to 24%, and the ratio of the best direction to the worst by up to 37%.", "The forces are those of the antiferromagnetic state that was calculated, at 0 K. Heat that the spins carry is left out, and so is their scattering of phonons. That scattering would lower the lattice's part, above all where the spins are disordered. In our test at 300 K, MnF₂, MnO and MnTe, and NiO and Fe₂O₃ with a U, came out at 0.7 to 1.4 times their measured conductivities, but Cr₂O₃ at 3.4 times.", "The strongest bonds set the cubic forces' share, which says little of a loosely held atom.", "The carriers' medians are weighted by the heat that each mode carries, and that of the free path needn't be the product of the other two. These medians follow whichever modes still carry the heat, so more scattering can raise them.", "The carriers' speed along a direction is only its part that way, and the figures that name no direction are of the mean.", "Branches are counted from the lowest at each wavevector.", "The phonons' mesh has 2,527 wavevectors, and a listed mode's share of the heat is that of all its equivalent wavevectors together. The modes nearest Γ also stand for the longer waves that the mesh misses, so their shares, and those of the lowest frequencies, depend on the mesh.", "Tunnelling between branches is in the conductivity, and is left out of the shares of the heat and of the medians.", "The grains' walls are taken to scatter every phonon. The values by axis within one grain include tunnelling.", "The heat capacity and the diffusivity too are the vibrations' alone.", "Wavevectors q are in the reciprocal axes of the conventional cell.", "The values leave out spin–orbit coupling.", "The remaining notes are on the crystal's structure and ground state.", "With spin–orbit coupling a gap in r²SCAN+rVV10 is usually too narrow, so it needn't be nearer the real one than the gap without.", "r²SCAN+rVV10 can choose the wrong magnetic order, or give one to a crystal that really has none."], "caution": "Some of these results are doubtful; see the notes after them.", "values": {"conductivity_W_per_m_K": 3.6, "conductivity_by_axis_W_per_m_K": {"a": 5.0, "b": 5.0, "c": 0.69}, "isotopically_pure_conductivity_W_per_m_K": 3.6, "conductivity_in_100_nm_grains_W_per_m_K": 2.5, "conductivity_by_axis_within_one_100_nm_grain_W_per_m_K": {"a": 3.5, "b": 3.5, "c": 0.41}, "frequency_below_which_heat_is_carried_in_100_nm_grains_cm-1": {"50%": 45, "90%": 109}, "percent_of_heat_by_the_lowest_three_branches_in_100_nm_grains": 69, "lattice_thermal_diffusivity_mm2_per_s": 3.2, "isochoric_heat_capacity_MJ_per_m3_K": 1.13, "heat_carriers": {"median_free_path_nm": 33, "median_speed_km_per_s": 1.4, "median_lifetime_ps": 23, "percent_of_heat_capacity_that_carries_half_the_heat": 4.1}, "heat_carriers_along_the_best_direction": {"median_speed_km_per_s": 1.1, "median_lifetime_ps": 23, "percent_of_heat_capacity_that_carries_half_the_heat": 2.8}, "heat_carriers_along_the_worst_direction": {"median_speed_km_per_s": 0.7, "median_lifetime_ps": 60, "percent_of_heat_capacity_that_carries_half_the_heat": 0.24}, "frequency_below_which_heat_is_carried_cm-1": {"50%": 39, "90%": 99}, "percent_of_heat_by_frequency_cm-1": {"0 to 20": 21, "20 to 40": 30, "40 to 60": 25, "60 to 80": 10, "80 to 100": 4, "100 to 120": 4, "120 to 140": 3, "over 140": 2}, "percent_of_heat_by_branch": {"1": 23, "2": 25, "3": 28, "4": 3, "5": 3, "6": 4, "7 to 15": 14}, "modes_that_carry_the_most_heat": [{"branch": 3, "at": "q = (1/19, 0, 0)", "equivalent_wavevectors": 6, "frequency_cm-1": 14, "speed_km_per_s": 2.9, "lifetime_ps": 130, "percent_of_heat": 3.3}, {"branch": 3, "at": "q = (1/19, 0, 1/7)", "equivalent_wavevectors": 6, "frequency_cm-1": 15, "speed_km_per_s": 2.5, "lifetime_ps": 97, "percent_of_heat": 1.6}, {"branch": 2, "at": "q = (1/19, 0, 0)", "equivalent_wavevectors": 6, "frequency_cm-1": 8, "speed_km_per_s": 1.7, "lifetime_ps": 140, "percent_of_heat": 1.1}, {"branch": 3, "at": "q = (0, 1/19, 1/7)", "equivalent_wavevectors": 6, "frequency_cm-1": 15, "speed_km_per_s": 2.5, "lifetime_ps": 71, "percent_of_heat": 1.1}, {"branch": 3, "at": "q = (1/19, 1/19, 1/7)", "equivalent_wavevectors": 12, "frequency_cm-1": 24, "speed_km_per_s": 2.6, "lifetime_ps": 37, "percent_of_heat": 1.0}, {"branch": 1, "at": "q = (0, 1/19, 1/7)", "equivalent_wavevectors": 6, "frequency_cm-1": 9, "speed_km_per_s": 1.4, "lifetime_ps": 190, "percent_of_heat": 1.0}, {"branch": 2, "at": "q = (0, 1/19, 1/7)", "equivalent_wavevectors": 6, "frequency_cm-1": 9, "speed_km_per_s": 1.5, "lifetime_ps": 150, "percent_of_heat": 0.9}, {"branch": 3, "at": "q = (1/19, 1/19, 0)", "equivalent_wavevectors": 6, "frequency_cm-1": 23, "speed_km_per_s": 2.8, "lifetime_ps": 43, "percent_of_heat": 0.7}], "heat_capacity_weighted_anharmonic_linewidth_percent_of_frequency": 0.78, "cubic_forces_at_classical_thermal_displacements_percent_of_harmonic": 21, "four_phonon_percent_of_heat_carrying_phonons_scattering": 11, "tunnelling_percent_of_conductivity": 1}, "structure": {"cell": {"a": 4.399, "c": 10.733}, "sites": [["Gd", "2d", "1/3", "2/3", 0.1601], ["Sn", "1a", 0, 0, 0], ["I", "2d", "1/3", "2/3", 0.6597]], "relaxed_in": "r²SCAN+rVV10", "starting_structure": "a calculated one, made by putting other elements into a structure from the Materials Project or the Crystallography Open Database and relaxing it with the learned potential PET-OMat"}, "ground_state": {"method": "r²SCAN+rVV10", "program": "dft", "energy_above_hull_meV_per_atom": 0, "magnetic_order": "antiferromagnetic"}, "notes_on_the_results": {"notes": ["The conductivity would be 15% higher without four-phonon scattering, and 6% lower in the relaxation-time approximation.", "Our own correction for the longest sound waves, which phono3py's mesh samples poorly, gives 5% of the conductivity.", "By the fitted force constants, the lowest optical mode at Γ is 55 cm⁻¹, moving the atoms mostly perpendicular to c, with 79% of its kinetic energy on I and 21% on Gd; and the lowest mode of the waves that double the cell, at A, is 12 cm⁻¹, moving the atoms mostly perpendicular to c, with 48% of its kinetic energy on Gd, 34% on I and 18% on Sn. Under 40 cm⁻¹ the fit can be off by tens of cm⁻¹, and can hide a weak instability. A mode can be low because its atoms are heavy, so these shares needn't show which atom is held most loosely.", "A separate calculation of its harmonic spectrum, by frozen waves, found no imaginary mode at its own wavevectors.", "The remaining notes are on the crystal's structure and ground state.", "In r²SCAN+rVV10, a gap as narrow as this crystal's is often half the real one, or less."]}, "run_times": {"this_property": ["Drawing of randomly displaced supercells: 1 s on 4 vCPUs (AMD EPYC).", "r²SCAN+rVV10 single point, 41 runs (spin-polarised): from 35 s (20 atoms, 3×3×3 k-mesh) to 2.7 min (20 atoms, 48 k-points) on 16 vCPUs, summing to 48 min.", "r²SCAN+rVV10 single point, 73 runs (spin-polarised): from 58 s (20 atoms, 3×3×3 k-mesh) to 20 min (30 atoms, 3×3×3 k-mesh) on 4 vCPUs, summing to 5.3 h.", "r²SCAN+rVV10 single point, 4 runs (36 k-points, spin-polarised): from 4 s (20 atoms) to 6 s (30 atoms) on one H100 GPU, summing to 20 s.", "phono3py and FourPhonon, phonon Boltzmann transport with three-phonon scattering and randomly sampled four-phonon processes, after a fit of force constants to given forces (5 atoms, 2,527 three-phonon q-points): 4.0 min on 16 vCPUs (AMD EPYC).", "Together these used 35 vCPU-hours and 20 s of an H100."]}}